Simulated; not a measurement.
{"formula": "KSnSe3", "space_group": "P-1", "property": "relaxed structure and formation energy", "method": {"name": "r²SCAN+rVV10", "program": "dft"}, "notes": ["The values with spin–orbit coupling rest on a further run, with no atom moved. All the others leave it out.", "The hull is built from a list of measured and predicted phases of these elements, in the same method. Most of those were relaxed by a learned potential and then loosely by DFT, which in a few left the potential's cell as it was.", "A label such as Se1 counts that element's sites, in the structure's order.", "The formation energy is relative to bcc K, grey Sn and trigonal Se.", "Our list of phases has no other structure of this formula, so none was compared."], "caution": "Some of these results are doubtful; see the notes after them.", "structure": {"cell": {"a": 6.936, "b": 6.68, "c": 8.222, "alpha": 115.42, "beta": 97.87, "gamma": 109.74}, "sites": [["K", "2i", 0.1173, 0.1553, 0.3533], ["Sn", "2i", 0.2982, 0.5956, 0.0742], ["Se", "2i", -0.0183, 0.534, 0.2337], ["Se", "2i", 0.3687, 0.2396, 0.0556], ["Se", "2i", 0.4247, -0.0101, 0.6207]], "relaxed_in": "r²SCAN+rVV10", "before_relaxation": {"source": "a calculated one, made by putting other elements into a structure from the Materials Project or the Crystallography Open Database and relaxing it with the learned potential PET-OMat", "space_group": "P-1", "cell": {"a": 7.111, "b": 7.644, "c": 7.971, "alpha": 114.88, "beta": 101.71, "gamma": 108.48}, "sites": [["K", "2i", 0.1111, 0.1624, 0.347], ["Sn", "2i", 0.2912, 0.5785, 0.0751], ["Se", "2i", 0.0005, 0.5253, 0.2484], ["Se", "2i", 0.3837, 0.2784, 0.0664], ["Se", "2i", 0.4285, 0.0315, 0.6323]]}}, "values": {"formation_energy_eV_per_atom": -0.754, "energy_above_hull_meV_per_atom": 24, "cohesive_energy_eV_per_atom": 3.25, "band_gap_eV": 1.01, "gap_is_direct": false, "least_direct_gap_eV": 1.36, "density_g_per_cm3": 4.29, "volume_Å3_per_atom": 30.55, "magnetic_order": "none", "formation_energy_with_spin_orbit_eV_per_atom": -0.752, "band_gap_with_spin_orbit_eV": 1.01, "least_direct_gap_with_spin_orbit_eV": 1.35, "dimensions_of_bonding": 3, "is_polar": false, "nearest_neighbours_Å": {"Se–Se": 2.4, "Sn–Se": 2.53, "K–Se": 3.32}, "neighbours": {"K": "8 Se at 3.32 to 3.63 Å", "Sn": "5 Se at 2.53 to 2.77 Å", "Se1": "2 Sn at 2.56 and 2.71 Å (90° apart) and 3 K (1 at 3.43, 1 at 3.44 and 1 at 3.56 Å)", "Se2": "2 Sn at 2.53 and 2.77 Å (86° apart) and 2 K at 3.32 and 3.59 Å", "Se3": "1 Se at 2.40 Å, 1 Sn at 2.60 Å (Se–Se–Sn 102°) and 3 K (2 at 3.61 and 1 at 3.63 Å)"}, "shortest_distances_of_other_pairs_Å": {"Sn–Sn": 3.6, "K–K": 3.98}, "lowest_mixture_of_other_formulas": [{"formula": "K2Sn2Se5", "space_group": "C2/c", "share_of_atoms": 0.9, "formation_energy_eV_per_atom": -0.865, "structure_is_from": "the Materials Project"}, {"formula": "Se", "share_of_atoms": 0.1}], "energy_above_that_mixture_meV_per_atom": 24}, "notes_on_the_results": {"notes": ["DFT reaches this structure both by itself and after a learned potential has taken the relaxation's first steps. No distortion of lower symmetry was looked for, except any that an order of spins or orbitals brings, so the crystal may be unstable against one.", "Through its 5 Se, Sn shares edges with 2 Sn. That count leaves out K.", "No moments survive from a start with parallel spins.", "The band gap is indirect, from the zone-boundary point k = (0.5, −0.5, 0) to the zone-boundary point k = (0, 0.5, −0.5). The least direct gap lies at the zone-boundary point k = (0, 0.5, −0.5). Here k is in the reciprocal axes of the conventional cell.", "At its size, the gap in r²SCAN+rVV10 is typically 20 to 40% too narrow, by our tests, and can be under half the real one."], "on_the_method": {"known_error": "On compounds with a large volume per atom in our tests, it missed measured formation enthalpies by 0.06 eV per atom and volumes by 1.7% on average. Its competing phases and elements may have used any of our builds. Put on one zero, their energies agreed within 0.13 meV per atom in nine of ten, but about one magnetic run in fifty ended in another state."}}, "run_times": {"relaxation_and_ground_state": ["The learned potential PET-MAD, first guess at the structure, which DFT may not use (10 atoms): 13 s on 4 vCPUs (Intel Xeon).", "r²SCAN+rVV10 single point, 3 runs (10 atoms): from 7 s (144 k-points) to 17 s (36 k-points, spin-polarised) on 16 vCPUs, summing to 33 s.", "r²SCAN+rVV10 single point (10 atoms, 3×3×3 k-mesh): 17 s on 4 vCPUs (Intel Xeon).", "r²SCAN+rVV10 relaxation, 4 runs (10 atoms): from 5 s (36 k-points, 2 steps) to 12 s (36 k-points, 10 steps) on 16 vCPUs (AMD EPYC), summing to 32 s.", "r²SCAN+rVV10 single point with band energies, 2 runs (10 atoms, 36 k-points): 8 s (bands at 60 k-points) and 11 s (bands at 126 k-points) on 16 vCPUs (AMD EPYC).", "r²SCAN+rVV10 single point with band energies (10 atoms, 36 k-points, bands at 15 k-points): 35 s on 4 vCPUs (Intel Xeon).", "r²SCAN+rVV10+SOC single point with band energies (10 atoms, 3×3×3 k-mesh, bands at 14 k-points): 9 s on 16 vCPUs (AMD EPYC).", "Together these used 29 vCPU-minutes."]}}